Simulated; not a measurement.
{"property": "core-level binding energies and their shifts (XPS)", "surface": "bare Mo(110)", "species": "AlMeCl2 (dichloro(methyl)aluminium), after a reaction on the surface. It is split into CH3Al (bonded to the surface's Mo) and 2 × Cl (bonded to the surface's Mo). Within the adsorbate 2 Al–Cl bonds opened.", "structure_from": "r²SCAN+rVV10 in our DFT code relaxed it, after a search with a learned potential. That search was for the whole adsorbate and met this product on the way, so other products may lie lower, and the barrier to it wasn't calculated. In that functional it lies at -3.77 eV from the clean slab and the free adsorbate.", "series": ["Core levels of the products of the adsorption of the methylaluminium chlorides on bare Mo(110), changing the number of Cl", "Core levels of the products of the adsorption of compounds of Al on bare Mo(110), changing the ligands", "Core levels of the products of the adsorption of AlMeCl2 on the close-packed faces of bare metals, changing the metal", "Core levels of the products of the adsorption of AlMeCl2 on the metals, nitrides and oxides that meet in selective deposition, changing the surface"], "slab": "The slab was cut from the bulk crystal, with 4 atomic layers. The lowest 2 are held at the bulk's places. Here its cell has 64 Mo, Al, C, 3 H and 2 Cl in all, on 1.12 nm², which makes 0.89 of the added species per nm².", "definition": "A binding energy is the energy that takes one electron out of that atom's core shell, with the other electrons relaxed and the nuclei held, as in the main line of an X-ray photoelectron spectrum (XPS). It counts from the Fermi level. For a shift from a gas, the clean face's work function is added. A shift is this line less the other, so that a positive one is a higher binding energy. Its initial-state part is the change in the depth of the shell's Kohn–Sham level without a hole, and its final-state part is the rest, which is negative where the hole is better screened. Satellites, multiplets and vibrations are left out.", "method": "Plane-wave PAW DFT in VASP 6.6.1, in r²SCAN, RPBE and PBEsol, all on that one structure, with a cutoff of 450 eV, real-space projectors, Gaussian smearing of 0.15 eV, a Γ-centred 3×3 mesh, and the Coulomb kernel cut off across the vacuum. The PAW files are Mo_sv, Al_GW, C, H and Cl_GW. Each energy is the difference of two self-consistent total energies, with and without the hole (ΔSCF). The hole is spherical and has no spin, and the rest of the core is frozen. The runs have no spin. The electron goes to the Fermi level. Our own classical correction, for a charge and its mirror image with the calculated dipole, takes out the repulsion of the hole's periodic images. Charges are Bader's, from critic2, and count the hole's own. They're only a rough guide to a shift, since a hole makes its atom's basin swell, and the border between two atoms of one element moves easily. So a species' gain of Bader electrons overstates what the hole draws from the slab, most of all where its atom is bonded to the surface. A bond here is a distance within about 0.4 Å of the sum of two covalent radii. For H that is 0.3 Å, so a line's fragment may be named without an H that bridges to the surface.", "scale": "The calculation gives only differences, so each functional is made to match one measured line of each element, which no shift depends on: Al 2p3/2 at 72.7 eV from the Fermi level in aluminium (as given by Preobrajenski et al., 2021); Cl 2p3/2 at 207.39 eV in HCl gas (as given by Beach, 1985); C 1s at 290.84 eV in CH4 gas (as given by Wang and Chong, 2025); Mo 3d5/2 at 227.9 eV from the Fermi level in molybdenum (as given by the X-Ray Data Booklet).", "known_errors": "Our lab check was on faces of metals, clean and with atoms or small molecules. r²SCAN missed 19 measured shifts of the substrate's own top atoms by 0.07 eV on average, or 20% of their mean size (RPBE by 0.06 eV and PBEsol by 0.06 eV), and by 0.1 at most, and had the right sign in 15 of the 15 of 0.2 eV or more. It missed 34 binding energies by 0.20 eV on average, or 0.05% (RPBE by 0.26 eV and PBEsol by 0.27 eV), and by 0.7 at most. In a change of those from one species or surface to another it missed by 0.29 eV, or 23% of the changes' mean size. That met our own marks. It had no case like this one, with such a species on this sort of substrate, so these values' errors may be larger. The scale of Al is set in a metallic crystal, and carries over to other materials less well. On such scales r²SCAN's binding energies of gases were off from measurements by -0.1 to +0.1 eV for Sn, -1.2 to -0.3 eV for Ti, -1.1 to -0.3 eV for Cr, +0.3 to +0.4 eV for Fe and +0.2 to +0.9 eV for Co (at most 0.3%), and no other element was tested. A distance between such a line and another element's has that error too, and shifts between like compounds should be surer. On the molecules by which we chose the PAW files, r²SCAN's shifts differed on average from those of all-electron PySCF, whose whole core relaxes, by 0.15 eV for Al (6%; 6 molecules; 0.09 eV in the final-state part alone), 0.09 eV for Cl (3%; 7 molecules; 0.03 eV in the final-state part alone), 0.05 eV for C (1%; 10 molecules; 0.03 eV in the final-state part alone) and 0.17 eV for Mo (3%; 4 molecules; 0.04 eV in the final-state part alone). In tests on Al, Cu or Ru, a line moved by 0.02 eV on average and 0.07 at most with the holes twice as far apart, at the same coverage (6 holes, in PBEsol); by 0.01 eV on average and 0.02 at most with a finer k-mesh (6 holes, in PBEsol); by 0.04 eV on average and 0.14 at most with a cutoff of 600 eV and exact projectors (6 holes, in r²SCAN). At the top of a tall species the holes' distance moved one by 0.11 eV. No thicker slab of a metal was tested. No shift of a surface species from a free molecule was checked against measurements, and such a one also has the error of the face's vacuum level. The lines are for this coverage, and include the field of the species in the other cells. In three PBEsol tests outside metals, a quarter of the coverage moved a line by 0.14 to 0.37 eV, or 14 to 27% of the species' change to the vacuum level. A line also depends on its structure: bonds 0.02 Å shorter moved one molecule's Hf 4f by 0.22 eV.", "substrate": {"about": "Its own lines are of a hole in a supercell of 64 atoms of the bulk crystal, at the slab's calculated lattice. The scales' crystals have lattices of their own, so even a pure metal's line can differ a little from the one that sets its scale.", "binding_energy_eV": {"Mo 3d5/2": {"r²SCAN": 227.9, "RPBE": 227.9, "PBEsol": 227.9}}, "clean_face's_work_function_eV": {"r²SCAN": 4.63, "RPBE": 4.45, "PBEsol": 4.74}, "work_function_with_the_species_in_r²SCAN_eV": 4.46}, "lines": [{"line": "Al 2p3/2", "atom": "Al1", "which_is": "Al in CH3Al, bonded to C, and to 4 Mo of the surface", "atoms_like_it_with_itself": 1, "bond_lengths_ang": {"C": [1.95], "surface Mo": [2.59, 2.67, 2.89, 3.01]}, "height_over_the_clean_face's_outermost_heavy_atom_ang": 2.1, "binding_energy_eV": {"r²SCAN": 71.93, "RPBE": 72.04, "PBEsol": 72.09}, "shifts": [{"from": "free AlMeCl2's Al bonded to C and 2 Cl", "eV": {"r²SCAN": -4.98, "RPBE": -4.88, "PBEsol": -4.56}, "initial-state_part_in_r²SCAN_eV": -1.36, "final-state_part_in_r²SCAN_eV": -3.62}], "in_r²SCAN": {"bader_charge_without_and_with_the_hole_e": [1.35, 0.28], "species'_gain_of_bader_electrons_with_the_hole": 1.89, "correction_for_the_hole's_images_already_included_eV": 0.0}}, {"line": "Cl 2p3/2", "atom": "Cl2", "which_is": "Cl, bonded to 3 Mo of the surface", "atoms_like_it_with_itself": 2, "bond_lengths_ang": {"surface Mo": [2.5, 2.53, 2.57]}, "height_over_the_clean_face's_outermost_heavy_atom_ang": 1.9, "binding_energy_eV": {"r²SCAN": 199.46, "RPBE": 199.5, "PBEsol": 199.54}, "shifts": [{"from": "free AlMeCl2's Cl bonded to Al", "eV": {"r²SCAN": -1.8, "RPBE": -1.87, "PBEsol": -1.63}, "initial-state_part_in_r²SCAN_eV": 1.56, "final-state_part_in_r²SCAN_eV": -3.36}], "in_r²SCAN": {"bader_charge_without_and_with_the_hole_e": [-0.65, -0.13], "species'_gain_of_bader_electrons_with_the_hole": 0.53, "correction_for_the_hole's_images_already_included_eV": 0.0}}, {"line": "C 1s", "atom": "C3", "which_is": "C in CH3Al, bonded to 3 H and Al", "atoms_like_it_with_itself": 1, "bond_lengths_ang": {"H": [1.09, 1.09, 1.09], "Al": [1.95]}, "height_over_the_clean_face's_outermost_heavy_atom_ang": 4.0, "doubt": "The hole draws much of an electron from the slab, although it lies over 4 Å above the surface. That state may be weak in a spectrum, whose main line would then lie higher.", "binding_energy_eV": {"r²SCAN": 283.36, "RPBE": 283.46, "PBEsol": 283.46}, "shifts": [{"from": "free AlMeCl2's C bonded to 3 H and Al", "eV": {"r²SCAN": -2.38, "RPBE": -2.44, "PBEsol": -2.26}, "initial-state_part_in_r²SCAN_eV": -0.3, "final-state_part_in_r²SCAN_eV": -2.08}], "in_r²SCAN": {"bader_charge_without_and_with_the_hole_e": [-0.74, -1.38], "species'_gain_of_bader_electrons_with_the_hole": 0.91, "correction_for_the_hole's_images_already_included_eV": -0.16}}, {"line": "Mo 3d5/2", "atom": "Mo4", "which_is": "surface Mo bonded to 10 Mo, and to Cl and Al of the species", "atoms_like_it_with_itself": 2, "bond_lengths_ang": {"Mo": "2.67 to 3.23", "species Cl": [2.57], "species Al": [2.67]}, "height_over_the_clean_face's_outermost_heavy_atom_ang": 0.1, "binding_energy_eV": {"r²SCAN": 227.68, "RPBE": 227.68, "PBEsol": 227.68}, "shifts": [{"from": "the substrate's own line", "eV": {"r²SCAN": -0.22, "RPBE": -0.22, "PBEsol": -0.22}, "initial-state_part_in_r²SCAN_eV": -0.11, "final-state_part_in_r²SCAN_eV": -0.11}], "in_r²SCAN": {"bader_charge_without_and_with_the_hole_e": [-0.1, -0.53], "range_of_the_like_atoms'_initial-state_shifts_from_this_one_eV": [0.0, 0.13], "correction_for_the_hole's_images_already_included_eV": 0.0}}, {"line": "Mo 3d5/2", "atom": "Mo5", "which_is": "surface Mo bonded to 10 Mo, and to Cl of the species", "atoms_like_it_with_itself": 4, "bond_lengths_ang": {"Mo": "2.61 to 3.16", "species Cl": [2.54]}, "height_over_the_clean_face's_outermost_heavy_atom_ang": 0.0, "binding_energy_eV": {"r²SCAN": 227.74, "RPBE": 227.72, "PBEsol": 227.73}, "shifts": [{"from": "the substrate's own line", "eV": {"r²SCAN": -0.15, "RPBE": -0.17, "PBEsol": -0.17}, "initial-state_part_in_r²SCAN_eV": 0.0, "final-state_part_in_r²SCAN_eV": -0.15}], "in_r²SCAN": {"bader_charge_without_and_with_the_hole_e": [0.1, -0.32], "range_of_the_like_atoms'_initial-state_shifts_from_this_one_eV": [-0.05, 0.02], "correction_for_the_hole's_images_already_included_eV": 0.0}}, {"line": "Mo 3d5/2", "atom": "Mo6", "which_is": "surface Mo bonded to 10 Mo, and to Al of the species", "atoms_like_it_with_itself": 2, "bond_lengths_ang": {"Mo": "2.64 to 3.23", "species Al": [2.59]}, "height_over_the_clean_face's_outermost_heavy_atom_ang": 0.0, "binding_energy_eV": {"r²SCAN": 227.55, "RPBE": 227.55, "PBEsol": 227.55}, "shifts": [{"from": "the substrate's own line", "eV": {"r²SCAN": -0.34, "RPBE": -0.34, "PBEsol": -0.35}, "initial-state_part_in_r²SCAN_eV": -0.3, "final-state_part_in_r²SCAN_eV": -0.04}], "in_r²SCAN": {"bader_charge_without_and_with_the_hole_e": [-0.37, -0.83], "range_of_the_like_atoms'_initial-state_shifts_from_this_one_eV": [0.0, 0.22], "correction_for_the_hole's_images_already_included_eV": 0.0}}], "agreement_of_the_functionals": {"shifts_whose_sign_they_agree_on": 6, "shifts_whose_sign_they_disagree_on": 0, "their_mean_span": "0.14 eV, or 9% of the shifts' mean size"}, "clean_face's_top_atoms'_binding_energies_in_r²SCAN_eV": ["Mo bonded to 10 Mo, 0.0 Å deep: 227.71", "Mo bonded to 14 Mo, 2.1 Å deep: 228.03"], "structure": {"about": "In Å, with z along the outward normal. The atoms with lines are numbered, and the rest of the species and the slab's nearest atoms follow.", "cell_ang": [[10.891, 0.0, 0.0], [-3.63, 10.268, 0.0], [0.0, 0.0, 22.0]], "atoms": ["Al1 0.00 0.00 0.00", "Cl2 1.25 3.23 -0.16", "C3 0.00 0.24 1.94", "Mo4 0.90 1.50 -2.02", "Mo5 -4.58 1.47 -2.05", "Mo6 -0.97 -1.13 -2.12", "H 1.02 0.23 2.33", "H -0.56 -0.56 2.43", "H -0.46 1.19 2.21", "Cl -3.15 2.40 -0.16", "Mo -0.11 4.11 -2.07", "Mo -1.77 1.38 -2.01", "Mo 2.71 4.01 -2.06", "Mo -2.74 4.04 -2.05", "Mo -7.20 1.41 -2.09", "Mo -1.86 -2.40 -4.26", "Mo -3.65 2.75 -4.21", "Mo -0.03 0.17 -4.25", "Mo 1.78 2.76 -4.23", "Mo -3.67 -1.10 -2.10", "Mo 1.76 -1.07 -2.03", "Mo -5.50 0.18 -4.25", "Mo -0.01 -3.68 -2.08", "Mo -5.58 4.08 -2.08", "Mo -2.77 0.19 -4.22", "Mo 0.87 -2.39 -4.24", "Mo -2.75 -3.66 -2.11", "Mo -6.38 2.75 -4.22", "Mo -0.94 2.75 -4.21", "Mo 2.69 0.19 -4.22", "Mo -6.40 -1.09 -2.09"]}, "run_times": ["the ground state of a slab in VASP, in PBEsol and then RPBE and then r²SCAN (71 atoms): 3,141 s on 16 vCPUs (AMD EPYC).", "a core hole of a slab in VASP, in PBEsol and then RPBE and then r²SCAN, 6 runs (71 atoms): 2,468 to 4,068 s each on 16 vCPUs (AMD EPYC, Intel Xeon)."]}